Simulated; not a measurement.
{"material": "amorphous SiO₂/largely crystalline HfO₂ with an oxide layer of 75% Ca and 25% Nb", "family": "dipole layers between amorphous silica and largely crystalline hafnia", "design": {"dopant": "Nb", "codopant": "Ca", "share": 75}, "added_cations_1e14_per_cm2": {"Ca": 5.44, "Nb": 1.81}, "method": "Learned potentials made this structure. NEP89 quenched the two films, and PET-MAD relaxed them, and then, with every mass set to 25 u, melted the middle of the stack at 5000 K, held it at 3200 K for 4.5 ps, cooled it to 1400 K in 9 ps and then to 100 K, and relaxed it. r²SCAN at 500 eV (PAW, Γ point, dipole correction) then relaxed it for up to 12 steps, towards 0.12 eV/Å. Atoms tagged 0 stayed where the potentials put them, and those tagged 2 moved as one body. The undoped stacks' and crystalline oxides' values were calculated beforehand in the DFT code, with the same PAW files. A threshold shift is the vacuum step of a blank, which is the same stack with a layer of HfO₂, less this stack's.", "check_against_measurements": "This method missed its check: for six elements, differences between mean shifts were 0.32 V off, where 0.25 was allowed and predicting no change gives 0.44. That supports a large change's direction, and not its size. The other quantities are unchecked. No measured shift was compared for Ca. No measured shift was compared for Nb.", "limits": "There is no silicon channel, gate metal or fixed charge, and the layer was put at the interface by hand. The potentials have no explicit long-range electrostatics. PET-MAD's energies favour large dipoles more than r²SCAN's do, so it probably exaggerates differences between layers. The slab's free faces can set its gap. The melt's height is fixed by an assumed volume for each oxide, which the added thickness mostly repeats.", "note": "This is one small glass. Its step scatters from glass to glass by 0.6 to 1.2 V, depending on the layer, so only the mean of many is a prediction. A state's shares are as the DFT code divides it among the atoms, and another division would give other shares.", "zero_of_the_shifts": "The blank only adds HfO₂ to HfO₂, which should shift nothing, yet its vacuum step lies 0.26 ± 0.05 V from that of the stack with no layer, for an unknown cause. So the zero of these shifts is unsure by about that much, and those from the blank were mostly more negative than the measured ones.", "threshold_shift_of_all_cells_V": {"mean": -0.777, "standard_error": 0.077, "cells": 128, "mean_from_the_stack_with_no_layer": -0.513}, "r2SCAN": {"vacuum_step_hafnia_less_silica_eV": -0.397, "slab_gap_eV": 2.763, "highest_filled_state_shares": {"Si": 0.0, "O": 0.95, "Hf": 0.05, "Nb": 0.0, "Ca": 0.0}, "lowest_empty_state_shares": {"Si": 0.01, "O": 0.31, "Hf": 0.06, "Nb": 0.61, "Ca": 0.01}, "threshold_shift_V": -1.131, "largest_force_left_eV_per_angstrom": 0.064, "dopants": {"Ca": {"effective_coordination_number": 5.38, "oxygen_bond_angstrom": 2.36, "share_of_its_oxygens_on_Si": 0.58, "share_of_its_oxygens_on_Hf": 0.46}, "Nb": {"effective_coordination_number": 4.63, "oxygen_bond_angstrom": 1.926, "share_of_its_oxygens_on_Si": 0.18, "share_of_its_oxygens_on_Hf": 0.64}}, "Si_O_Si_bridges": 42, "oxygens_on_one_Si": 12, "O_O_bonds": 0}, "structure_from_the_learned_potentials": {"cell_angstrom": [10.5, 10.5, 29.0], "elements": "Si O O O O O O O O O Si O Si O O Si Si Si O O O O Si O O O O O Si O O Si O O O Si Si O O O O O O O O Si O Si O O Si Si Si O Si Si Si Si O O Si O O Si O O O Si O O Si O O O Hf Hf Hf O O Hf Hf O O O O Hf O O O Hf O O Hf O O O Hf O O Hf Hf Hf O Hf O O O O Hf O Hf O O O Hf Hf O O O O Hf O Hf O Hf O O O O Hf O O O O O O O Hf O O O O Hf Hf O O Nb O O O Ca Nb Ca O O Ca Ca O O Ca O Ca O", "tags": "1011111110001011000010010010010011111100010010001011111110001100110001112112111111112222111212121212212112212222211121222121221212221121112112221111111111111111111", "positions_angstrom": [[6.645, 4.283, 11.653], [1.604, 3.578, 8.691], [9.059, 1.562, 9.761], [2.189, 2.901, 11.068], [7.523, 5.626, 12.139], [8.053, 9.804, 10.052], [7.103, 0.183, 12.611], [5.866, 4.658, 10.281], [5.562, 9.529, 10.743], [5.848, 6.997, 9.053], [1.526, 3.075, 7.158], [8.261, 9.441, 5.426], [9.23, 2.502, 11.069], [1.726, 1.472, 7.092], [9.792, 6.889, 12.039], [0.471, 8.058, 11.847], [8.939, 3.014, 6.072], [4.393, 4.19, 7.1], [9.164, 0.213, 7.549], [5.529, 4.785, 6.041], [1.345, 0.506, 10.124], [5.599, 0.946, 6.255], [9.341, 0.075, 5.932], [1.555, 0.229, 17.627], [7.541, 5.536, 7.611], [2.897, 3.779, 6.494], [3.113, 5.139, 12.897], [0.413, 10.182, 5.67], [8.28, 0.438, 8.87], [1.905, 7.395, 12.221], [4.138, 5.215, 8.332], [7.196, 8.347, 6.058], [10.167, 3.733, 10.538], [7.525, 8.199, 11.989], [2.489, 0.94, 12.607], [2.939, 8.236, 16.104], [1.552, 9.484, 9.542], [5.72, 3.979, 12.898], [1.435, 9.415, 7.91], [3.192, 10.084, 6.022], [8.231, 4.339, 5.369], [9.803, 2.02, 12.494], [5.116, 2.912, 7.795], [6.744, 0.899, 8.585], [8.354, 6.75, 9.828], [7.1, 5.345, 6.051], [7.702, 2.66, 7.096], [7.386, 6.855, 8.554], [3.049, 9.061, 10.035], [7.171, 6.848, 5.371], [1.234, 3.9, 10.21], [4.904, 5.805, 9.63], [2.447, 1.283, 11.066], [7.759, 3.149, 11.415], [4.326, 10.05, 9.848], [8.306, 6.856, 11.425], [7.054, 9.644, 11.333], [1.708, 10.411, 6.654], [7.702, 8.119, 7.588], [9.097, 1.572, 5.281], [2.642, 6.045, 11.685], [7.44, 2.009, 14.793], [4.488, 10.1, 8.251], [6.295, 1.896, 7.393], [0.505, 8.49, 10.262], [3.91, 1.034, 10.362], [5.653, 8.899, 6.076], [4.717, 10.113, 6.642], [10.487, 3.394, 6.583], [1.626, 5.4, 10.599], [6.521, 0.75, 14.085], [3.989, 6.429, 10.8], [4.67, 5.948, 23.719], [9.762, 10.199, 15.448], [4.87, 7.677, 19.632], [6.108, 9.451, 22.192], [8.444, 0.855, 16.493], [5.279, 1.912, 16.817], [0.324, 4.675, 15.037], [5.879, 1.243, 18.574], [1.609, 7.72, 19.481], [2.013, 7.916, 17.449], [10.109, 7.873, 18.56], [3.984, 0.98, 18.905], [2.228, 5.95, 23.668], [0.858, 2.45, 22.187], [9.92, 9.45, 23.719], [4.994, 0.701, 21.901], [3.258, 6.035, 19.105], [6.477, 3.466, 16.246], [4.908, 4.501, 15.534], [10.242, 7.7, 21.904], [4.113, 5.447, 17.166], [4.995, 7.699, 21.906], [3.344, 8.891, 19.566], [10.244, 4.201, 21.903], [0.323, 9.166, 16.868], [2.228, 2.45, 23.66], [4.994, 1.112, 14.139], [8.774, 4.198, 23.296], [6.111, 2.45, 22.197], [7.028, 4.409, 19.548], [9.92, 5.949, 23.719], [8.281, 8.869, 18.954], [0.913, 9.512, 20.112], [4.994, 4.198, 21.905], [2.269, 0.697, 21.705], [7.051, 10.087, 15.186], [0.859, 5.951, 22.193], [2.228, 9.453, 23.666], [3.522, 4.197, 23.293], [7.479, 2.452, 23.675], [7.522, 4.195, 21.712], [6.906, 10.156, 17.688], [1.796, 4.377, 19.309], [9.316, 5.912, 17.074], [7.521, 0.705, 21.712], [6.272, 2.536, 20.044], [7.521, 7.699, 21.711], [4.669, 9.449, 23.716], [3.522, 0.698, 23.291], [5.78, 4.474, 17.927], [6.108, 5.948, 22.195], [9.946, 2.307, 16.059], [3.523, 7.698, 23.294], [7.478, 9.453, 23.666], [0.342, 4.636, 17.778], [2.272, 4.201, 21.706], [6.31, 9.089, 19.912], [8.773, 7.699, 23.295], [9.922, 2.448, 23.716], [10.242, 0.699, 21.901], [7.722, 7.749, 17.446], [9.947, 7.479, 15.944], [4.669, 2.447, 23.719], [1.377, 2.461, 19.859], [2.698, 3.992, 17.454], [2.171, 0.555, 19.487], [7.479, 5.951, 23.668], [1.908, 9.227, 15.352], [6.001, 5.996, 20.136], [2.271, 7.699, 21.71], [0.859, 9.45, 22.191], [8.774, 0.699, 23.295], [2.137, 2.416, 15.16], [8.081, 4.768, 15.923], [6.189, 8.52, 16.438], [8.483, 5.394, 18.804], [6.467, 7.513, 14.995], [4.318, 9.172, 16.264], [9.024, 3.636, 14.012], [0.941, 3.451, 16.182], [8.839, 8.474, 14.212], [10.477, 9.206, 12.821], [3.463, 6.769, 15.648], [3.67, 2.898, 13.358], [3.434, 0.816, 16.142], [0.85, 5.939, 20.105], [5.199, 7.264, 17.675], [4.955, 5.982, 13.863], [9.342, 10.277, 18.026], [0.668, 0.585, 13.774], [7.616, 2.354, 17.683]]}, "structure_after_r2SCAN": {"cell_angstrom": [10.5, 10.5, 29.0], "elements": "Si O O O O O O O O O Si O Si O O Si Si Si O O O O Si O O O O O Si O O Si O O O Si Si O O O O O O O O Si O Si O O Si Si Si O Si Si Si Si O O Si O O Si O O O Si O O Si O O O Hf Hf Hf O O Hf Hf O O O O Hf O O O Hf O O Hf O O O Hf O O Hf Hf Hf O Hf O O O O Hf O Hf O O O Hf Hf O O O O Hf O Hf O Hf O O O O Hf O O O O O O O Hf O O O O Hf Hf O O Nb O O O Ca Nb Ca O O Ca Ca O O Ca O Ca O", "tags": "1011111110001011000010010010010011111100010010001011111110001100110001112112111111112222111212121212212112212222211121222121221212221121112112221111111111111111111", "positions_angstrom": [[6.67, 4.213, 11.576], [1.604, 3.578, 8.691], [9.098, 1.546, 9.715], [2.194, 2.842, 11.051], [7.541, 5.552, 12.079], [8.07, 9.767, 10.0], [7.125, 0.123, 12.503], [5.927, 4.624, 10.193], [5.57, 9.44, 10.693], [5.848, 6.997, 9.053], [1.526, 3.075, 7.158], [8.261, 9.441, 5.426], [9.265, 2.453, 11.036], [1.726, 1.472, 7.092], [9.813, 6.809, 11.999], [0.483, 7.99, 11.8], [8.939, 3.014, 6.072], [4.393, 4.19, 7.1], [9.164, 0.213, 7.549], [5.529, 4.785, 6.041], [1.352, 0.456, 10.099], [5.599, 0.946, 6.255], [9.341, 0.075, 5.932], [1.488, 0.05, 17.411], [7.541, 5.536, 7.611], [2.897, 3.779, 6.494], [3.093, 5.05, 12.855], [0.413, 10.182, 5.67], [8.28, 0.438, 8.87], [1.921, 7.351, 12.195], [4.138, 5.215, 8.332], [7.196, 8.347, 6.058], [10.186, 3.709, 10.548], [7.534, 8.121, 11.906], [2.476, 0.845, 12.574], [2.884, 8.047, 15.902], [1.559, 9.434, 9.53], [5.723, 3.889, 12.792], [1.435, 9.415, 7.91], [3.192, 10.084, 6.022], [8.231, 4.339, 5.369], [9.827, 1.917, 12.432], [5.116, 2.912, 7.795], [6.744, 0.899, 8.585], [8.393, 6.714, 9.786], [7.1, 5.345, 6.051], [7.702, 2.66, 7.096], [7.386, 6.855, 8.554], [3.056, 9.007, 10.018], [7.171, 6.848, 5.371], [1.251, 3.865, 10.215], [4.929, 5.78, 9.62], [2.448, 1.223, 11.05], [7.788, 3.08, 11.37], [4.328, 10.002, 9.842], [8.331, 6.779, 11.382], [7.066, 9.568, 11.262], [1.708, 10.411, 6.654], [7.702, 8.119, 7.588], [9.097, 1.572, 5.281], [2.652, 5.995, 11.67], [7.412, 1.879, 14.656], [4.488, 10.1, 8.251], [6.295, 1.896, 7.393], [0.523, 8.407, 10.211], [3.922, 0.98, 10.368], [5.653, 8.899, 6.076], [4.717, 10.113, 6.642], [10.487, 3.394, 6.583], [1.65, 5.37, 10.566], [6.493, 0.637, 13.964], [4.035, 6.366, 10.826], [4.604, 5.72, 23.485], [9.708, 10.033, 15.309], [4.807, 7.446, 19.425], [6.043, 9.223, 21.958], [8.42, 0.694, 16.36], [5.257, 1.723, 16.639], [0.308, 4.504, 14.89], [5.821, 1.024, 18.386], [1.564, 7.495, 19.276], [1.967, 7.718, 17.25], [10.05, 7.62, 18.343], [3.923, 0.735, 18.649], [2.163, 5.722, 23.434], [0.793, 2.222, 21.953], [9.855, 9.222, 23.484], [4.928, 0.473, 21.667], [3.23, 5.838, 18.915], [6.425, 3.298, 16.069], [4.836, 4.298, 15.34], [10.177, 7.472, 21.67], [4.062, 5.256, 16.974], [4.93, 7.471, 21.671], [3.29, 8.68, 19.359], [10.179, 3.973, 21.669], [0.265, 8.964, 16.694], [2.163, 2.223, 23.426], [4.966, 0.99, 13.989], [8.709, 3.971, 23.062], [6.046, 2.222, 21.963], [6.99, 4.18, 19.33], [9.855, 5.722, 23.484], [8.225, 8.625, 18.774], [0.841, 9.284, 19.872], [4.929, 3.971, 21.67], [2.204, 0.47, 21.471], [7.004, 9.96, 15.04], [0.794, 5.723, 21.958], [2.163, 9.226, 23.431], [3.457, 3.97, 23.059], [7.414, 2.225, 23.44], [7.457, 3.968, 21.478], [6.853, 9.937, 17.502], [1.773, 4.154, 19.136], [9.287, 5.747, 16.916], [7.456, 0.478, 21.478], [6.156, 2.336, 19.83], [7.456, 7.472, 21.477], [4.604, 9.221, 23.482], [3.457, 0.47, 23.056], [5.719, 4.301, 17.726], [6.043, 5.721, 21.96], [9.911, 2.126, 15.893], [3.458, 7.47, 23.06], [7.413, 9.226, 23.431], [0.301, 4.44, 17.61], [2.207, 3.974, 21.472], [6.25, 8.86, 19.692], [8.708, 7.472, 23.061], [9.857, 2.221, 23.482], [10.177, 0.472, 21.666], [7.67, 7.535, 17.252], [9.891, 7.303, 15.742], [4.604, 2.22, 23.485], [1.33, 2.234, 19.64], [2.661, 3.794, 17.285], [2.115, 0.325, 19.267], [7.414, 5.723, 23.433], [1.849, 9.038, 15.162], [5.951, 5.764, 19.907], [2.206, 7.472, 21.476], [0.794, 9.222, 21.957], [8.709, 0.472, 23.061], [2.116, 2.251, 15.034], [8.025, 4.611, 15.764], [6.139, 8.361, 16.267], [8.438, 5.195, 18.615], [6.466, 7.406, 14.793], [4.265, 8.978, 16.07], [8.994, 3.49, 13.917], [0.909, 3.279, 16.037], [8.797, 8.359, 14.075], [10.447, 9.153, 12.72], [3.424, 6.586, 15.457], [3.671, 2.823, 13.322], [3.405, 0.64, 15.993], [0.809, 5.713, 19.886], [5.156, 7.073, 17.462], [4.974, 5.876, 13.741], [9.278, 10.054, 17.866], [0.659, 0.488, 13.738], [7.568, 2.191, 17.537]]}, "run_times": ["melt and quench of 2 cells with the learned potential PET-MAD, 64 runs (163 atoms): 3,437 to 7,328 s each on 4 vCPUs (AMD EPYC).", "r²SCAN relaxation, 128 runs (163 atoms): 124 to 927 s each on 16 vCPUs (AMD EPYC, Intel Xeon).", "HSE06 single point, 4 runs (163 atoms): 582 to 1,084 s each on 16 vCPUs (AMD EPYC, Intel Xeon)."]}